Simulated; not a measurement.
{"formula": "Ga2O3", "space_group": "R-3c", "property": "point defect", "of": {"defect": "Zn on Ga's site"}, "method": {"name": "HSE06 supercell at one k-point, with the atoms relaxed from where r²SCAN left them after a search in PBEsol, and corrected for its size, with r²SCAN's changes of energy in a larger supercell of 190 atoms", "program": "VASP 6.6.1, with our DFT code for the band gap and the permittivities, and pydefect 0.10.1 for the correction", "known_error": "Only two deep acceptors' levels were checked, which were 0.06 and 0.13 eV deeper than measured; it binds localised holes less deeply than our study in r²SCAN, by up to 2 eV in the widest gaps; those tests had no larger supercell and no relaxation in the hybrid."}, "notes": ["Charges from +1 to −1 were calculated, in a supercell of 80 atoms whose images lie 10.0 Å apart. There, at one mean-value k-point, away from Γ, VASP relaxed 13 defect structures with PBEsol, and then, with r²SCAN, the best at each charge that the defect held. A relaxation stops, often at its first step in the second functional, once it is predicted to gain under 4 meV more in the first or 8 meV in the second, and that gain is counted. One that runs out of steps may have up to 50 meV left. The size correction (after Kumagai and Oba) uses a static permittivity of 12.3 to 18.0 by axis.", "Each charge's spin was chosen in PBEsol, at a k-point that splits degenerate levels, so a higher one may be the true one. Only the nearest neighbours are listed, so longer bonds may be left out.", "The remaining notes are on the crystal's structure and ground state.", "The measured crystal that matches it was made under high pressure, and may be only metastable at normal pressure.", "A real form can lie above another if it is made at high pressure or temperature. DFT can also misrank two forms, as r²SCAN puts rutile above anatase, and hcp Co above bcc.", "The gap in r²SCAN is typically 20 to 30% too narrow, by our tests."], "caution": "Some of these results are doubtful; see the notes after them.", "structure": {"cell": {"a": 4.985, "c": 13.441}, "sites": [["Ga", "12c", 0, 0, 0.1446], ["O", "18e", 0.3036, 0, 0.25]], "relaxed_in": "r²SCAN", "starting_structure": "a measured one from the Crystallography Open Database"}, "values": {"host_band_gap_eV": 4.62, "stable_charges": [1, 0, -1], "transition_levels": [{"charges": "+1/0", "above_valence_band_eV": 0.52, "below_conduction_band_eV": 4.1}, {"charges": "0/-1", "above_valence_band_eV": 0.78, "below_conduction_band_eV": 3.84}], "capture_of_a_carrier": {"charge_before": 0, "captures": "electron", "zero_phonon_line_eV": 3.84, "relaxation_energy_eV": 0.72, "mean_phonon_energy_meV": 63, "huang_rhys_factor": 11.4, "classical_barrier_to_nonradiative_capture_eV": 3.39, "emission_peak_if_radiative_eV": 3.12, "emission_width_at_300_K_eV": 0.55}}, "measured": ["Measured on Ga2O3 (β, C2/m): defect level above the valence band 0.79 eV (film, for Zn, deep acceptor, Zn on Ga site, Mg-Zn co-doped, optical absorption)."], "ground_state": {"method": "r²SCAN", "program": "our DFT code", "energy_above_hull_meV_per_atom": 18, "magnetic_order": "none"}, "notes_on_the_results": {"notes": ["VASP then relaxed the perfect cell and four of the defect's structures in HSE06, on the same lattice. The perfect cell's atoms hardly moved. The valence-band top is the perfect cell's highest level, moved by r²SCAN's step from its k-point to the true top, and the gap of 4.6 eV is HSE06's by our DFT code.", "With r²SCAN, VASP also relaxed the states that are stable or nearly so in a larger supercell, of 190 atoms whose images lie 13.3 Å apart, and corrected them likewise. That changed their energies by −0.03 eV at +1, +0.02 eV at 0 and −0.02 eV at −1. HSE06 wasn't run in that cell, and its energies at those charges are given the same changes.", "As the Fermi level rises through the gap, the defect's charge goes from +1 to 0, then −1. (+1/0) lies 0.52 eV above the valence-band top and 4.10 eV below the conduction-band bottom. (0/−1) lies 0.78 eV above the valence-band top and 3.84 eV below the conduction-band bottom.", "Counting from the valence-band top, the study from r²SCAN's energies, in the same gap, has (+1/0) unsettled at 0.82 eV; (0/−1) at 1.44 eV. That study's energy at a charge of 0 isn't plain r²SCAN's, whose self-interaction tends to spread a carrier. The trapped hole's energy is taken from its orbital, as calculated in the same structure without that carrier.", "At a charge of −1, it has 6 O at 1.98 to 2.23 Å, where Ga had 6 O at 1.92 to 2.08 Å. At a charge of 0, with one unpaired electron and 80% of the atoms' spin on four O and one Zn, it has 6 O at 1.97 to 2.18 Å, where Ga had 6 O at 1.92 to 2.08 Å. At a charge of +1, with two unpaired electrons and 80% of the atoms' spin on six O and one Zn, it has 6 O at 1.97 to 2.09 Å, where Ga had 6 O at 1.92 to 2.08 Å.", "The defect's own relaxation in HSE06 gained 0.02 eV at +1, 0.03 eV at 0 and 0.01 eV at −1. With self-interaction taken out, the study in r²SCAN traps a hole 1.44 eV from the valence-band top, at a charge of 0. Methods can differ by half an eV or more on such a carrier, even on one structure.", "At a charge of 0 the defect can capture an electron from the conduction-band bottom, which frees 3.84 eV. The atoms then move, by 1.6 amu^½ Å in mass-weighted distance, and give 0.72 eV to phonons, so the emission peaks at 3.12 eV. Of that relaxation, 0.35 eV is the correction for the cell's size, mostly for the ions' polarisation beyond it. The motion and its forces are only those within the cell. By the forces that set off that motion, the phonons' mean energy is 63 meV, and so the Huang–Rhys factor is 11. That makes the band 0.50 eV wide at half its height in the cold, and 0.55 eV at 300 K. The two states' parabolas cross 3.4 eV up, which is the classical barrier to capture without light. Any error in HSE06's gap passes into these energies. Stiff modes rule the phonons' mean energy, so the Huang–Rhys factor is a lower bound. In our one test, HSE06 put the emission of C in GaN 0.6 eV too low.", "HSE06 often makes so wide a gap too narrow, by a few tenths of an eV or, in the widest, by over 2 eV, so levels may lie further from one edge or both than is given, and one just inside the true gap may be missed.", "The remaining notes are on the crystal's structure and ground state.", "The crystal lies 18 meV per atom above another structure of this formula, a measured one (COD 2004987) in space group C2/m."]}, "run_times": {"this_property": ["Our DFT code, r²SCAN single point (10 atoms, 98 k-points): 4 s on 4 vCPUs (AMD EPYC).", "Our DFT code, HSE06 single point with band energies (10 atoms, 4×4×4 k-mesh, bands at 1 k-point): 14 s on 16 vCPUs (AMD EPYC).", "Our DFT code, r²SCAN single point with band energies (10 atoms, 6×6×6 k-mesh, bands at 4 k-points): 6 s on 4 vCPUs (AMD EPYC).", "Our DFT code, r²SCAN DFPT Γ-point phonons, permittivity and Born charges with their ground state (10 atoms, 98 k-points, 98-point k-mesh for the density and further k-points of its own for the field's response): 11 s on 16 vCPUs (AMD EPYC).", "pydefect, finite-size charge corrections, 27 runs: 1 to 4 s each on 4 vCPUs, summing to 58 s.", "Its runs, timed or not, include those on the perfect crystal, and the semilocal search for the defect's structures."]}}